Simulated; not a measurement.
{"formula": "PdAuZn", "space_group": "I4mm", "property": "Bader charges", "method": {"name": "r²SCAN, with Bader's analysis of the density", "program": "our DFT code", "known_error": "In our tests on over 100 crystals, our DFT code's and VASP's mean charges of an element differed by 0.01 e in the median, and by about 0.3 e at most, in perchlorates, where our DFT code's match a calculation with all the electrons."}, "notes": ["A Bader charge is not an oxidation state: in a salt it's usually smaller, and in an alloy it also counts how the atoms share the space.", "Our own script averages the atoms' charges, and gives any maximum of the density on a bond between two like atoms of a non-metal or metalloid to those atoms.", "Electrons between the atoms, as in an electride, count as an atom's unless the density has a maximum there.", "The values leave out spin–orbit coupling."], "values": {"mean_charges_e": {"Pd": -0.23, "Au": -0.35, "Zn": 0.59}, "mean_basin_volumes_Å3": {"Pd": 16.2, "Au": 18.6, "Zn": 10.8}}, "structure": {"cell": {"a": 2.99, "c": 10.2}, "sites": [["Pd", "2a", 0, 0, 0], ["Au", "2a", 0, 0, 0.3095], ["Zn", "2a", 0, 0, 0.6452]], "relaxed_in": "r²SCAN", "starting_structure": "a calculated one from the Alexandria database"}, "ground_state": {"method": "r²SCAN", "program": "our DFT code", "energy_above_hull_meV_per_atom": 44, "magnetic_order": "none"}, "run_times": {"this_property": ["Our DFT code, r²SCAN single point with Bader charges (3 atoms, 4,608 k-points): 38 s on 4 vCPUs (Intel Xeon)."]}}